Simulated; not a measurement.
{"formula": "La10Si3Sb3", "space_group": "P-62m", "property": "Mössbauer parameters", "of": {"nucleus": "121Sb"}, "method": {"name": "r²SCAN", "program": "dft", "known_error": "In our tests its isomer shifts missed 16 measured ones by 0.5 mm/s on average, and its quadrupole couplings missed 83 measured ones of various elements, three of them Sb's, by 10% in the median."}, "notes": ["The parameters are for atoms at rest. Velocities are for the γ ray of 37.13 keV. The coupling is eQVzz, for the ground level's tabulated quadrupole moment Q of −543 mb (Stone, IAEA, INDC(NDS)-0833, 2021).", "The hyperfine field rests on the calculated magnetic order, leaves out its orbital and dipolar parts, and isn't given as a value. At Sb in Pd₂MnSb it was 15% too large (Phys. Rev. C 13, OSTI 7362589).", "The isomer shift is against InSb, from the density at the nucleus by a straight line that is fitted to the measured shifts of 16 sites. In our tests that line put InSb itself at +0.47 mm/s, and not at zero. How well it ranks similar crystals hasn't been tested.", "Spin–orbit coupling is left out, which can move the gradients at and beside Sb. In our tests it moved some heavy elements' by next to nothing, and Bi's in Bi₂Se₃ by over half.", "The gradients are those of the magnetic state, whose order, uneven filling of the orbitals or slight distortion can give a site a gradient or an asymmetry that the structure's symmetry forbids.", "The remaining notes are on the crystal's structure and ground state.", "r²SCAN can give a metal moments that are too large, or that the real one lacks, and can choose the wrong order."], "values": {"sites": {"Sb": {"isomer_shift_mm_per_s": 1.27, "quadrupole_coupling_mm_per_s": -2.93, "Vzz_1e21_V_per_m2": 6.69, "asymmetry": 0.3, "Vzz_axis": "along c", "contact_hyperfine_field_T": null}}}, "structure": {"cell": {"a": 9.381, "c": 6.678}, "sites": [["La", "3f", 0.2634, 0, 0], ["La", "3g", 0.7365, 0, 0.5], ["La", "4h", "1/3", "2/3", 0.2388], ["Si", "3f", 0.6222, 0, 0], ["Sb", "3g", 0.3837, 0, 0.5]], "relaxed_in": "r²SCAN", "starting_structure": "a guess, made by putting other elements into another crystal's structure, and relaxing or resizing it with learned potentials"}, "ground_state": {"method": "r²SCAN", "program": "dft", "energy_above_hull_meV_per_atom": 62, "magnetic_order": "ferromagnetic"}, "notes_on_the_results": {"notes": ["At Sb the calculation gives a contact hyperfine field of −3.8 T, counted as positive along the crystal's net spin moment.", "By Löwdin's projections, Sb's valence shell holds 1.50 s and 3.76 p electrons, of which the p orbital along the axis of Vzz holds 1.24 electrons, and the two across it 1.26 each on average. These counts move charge from anions to cations, so they compare only between sites with like neighbours, and to about 0.03 electron. In our tests an imbalance of under 0.2 electron followed the gradient poorly. In a few test crystals an s electron was worth about −19 mm/s of shift, and a p electron +1."]}, "run_times": {"this_property": ["r²SCAN single point with electric field gradients, 2 runs (16 atoms, spin-polarised): 88 s (216 k-points) and 2.4 min (490 k-points) on 16 vCPUs (AMD EPYC).", "r²SCAN single point (16 atoms, 216 k-points, spin-polarised): 1.8 min on 16 vCPUs (AMD EPYC).", "Together these used 91 vCPU-minutes."]}}